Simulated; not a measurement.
{"material": "amorphous AlLuO₃ on GaSb", "family": "amorphous insulators on silicon, germanium and other cubic channels", "design": {"channel": "GaSb", "host": "Al", "guest": "Lu", "share": 0.5, "nitrogen": 0}, "what": "one periodic stack of amorphous AlLuO₃ and GaSb(001), with two interfaces", "formula": "Al33Ga48Lu33O111Sb40", "method": "A stack is periodic, with two abrupt interfaces on GaSb(001), and has no native oxide, interlayer, hydrogen or fixed charge. Both of the channel's faces end in Ga. The insulator has just enough extra anions to take the electrons of the faces' cut bonds. The insulator was melted and quenched between the faces by the learned potential PET-MAD, with every mass set to 25 u, under restraints that keep the channel whole, its back bonds free of anions, the anions apart and the film unpolarised. Then r²SCAN relaxed it for up to about eight steps at one k-point, with the channel's inner planes held, and lined up the two sides by the potentials at their atoms. The insulator's edges are medians over 6 cells of the glass alone, which PET-MAD quenched and r²SCAN relaxed. They are from PBE0 with 1/ε∞ of exact exchange, in one snapshot of PET-MAD's zero-point and 300 K vibrations. The channel's edges are HSE06's at r²SCAN's lattice, with the valence edge raised as spin–orbit coupling raises r²SCAN's. The code is our DFT code, but for the channel's lattice and spin–orbit shift and the glass's ε∞, which are VASP's.", "check_against_measurements": {"summary": "This method failed its check, against internal photoemission from one group on 12 channels and photoemission from seven groups on silicon. Between channels, a change in the insulator's conduction edge over the channel's valence edge was 0.68 eV off (root mean square), where 0.5 was allowed and predicting no change gives 0.70. A change of insulator was 0.69 eV off for electrons, against 0.64, and 0.87 for holes, against 0.92. Without silica, both were about twice as far off as predicting no change. Against internal photoemission, the conduction edges of insulators other than silica lay 0.5 eV too low on silicon, on average, and 0.5 eV too high on germanium. Barriers for holes were 0.7 eV too high on average, and Al₂O₃'s and HfO₂'s on silicon 0.9 to 2.3 eV too high. Nine of the alloy channels weren't compared, SiGe among them. The channel's gap, which the barrier for electrons subtracts, is unchecked, as are the density, the permittivity and the bonds.", "properties": {}}, "caveats": ["The potential feels no long-range field, and it sets where the ions near the interface end up, and so the interface's dipole. Melting eight pairs again in r²SCAN moved their mean barriers by up to 0.7 eV, and the standard errors leave that out.", "A stack has a gap if r²SCAN gives it over 0.3 eV at its one k-point. The others are averaged in, and the mean is unsound if they are the majority.", "By our own rule, a cell is partly crystallised if its cations' strongest Bragg peak is over half a perfect crystal's. Glassy ones have 0.15 to 0.4 of it, and some lie between.", "The hybrid's gaps of these glasses can miss those of real films by about 2 eV either way. Silica's is 9.9 eV against a measured 8.9 (Afanas'ev and Stesmans, 2000)."], "against_photoemission": "This very pair wasn't compared. In the check's Al₂O₃ on GaSb, the insulator's conduction edge over the channel's valence edge is within 0.1 eV of one group's measured value, and the barrier for holes is 1.14 eV above what follows from that group's gap of the insulator. This design may miss by another amount.", "this_stack": {"electron_barrier_ev": 2.039, "hole_barrier_ev": 3.842, "r2scan_gap_at_one_k_point_ev": 1.114}, "mean_of_all_stacks": {"electron_barrier_ev": 2.304, "hole_barrier_ev": 3.576, "percent_with_a_gap": 90.0}, "partly_crystallised": false, "strongest_bragg_peak_of_the_cations": 0.169, "mean_atom_of_the_channel_faces": {"bonds_to_insulator_anions": 2.062, "bonds_to_insulator_cations": 0.188, "bonds_along_the_face": 0.0, "share_with_under_four_bonds": 0.0}, "largest_force_left_ev_angstrom": 0.147, "quench_ps": 14.4, "structure_from_learned_potential": {"lattice_angstrom": [[12.272, 0.0, 0.0], [0.0, 12.272, 0.0], [0.0, 0.0, 32.583]], "sites_fractional": [["Ga", 0.9359, 0.9445, 0.4745], ["Ga", 0.2505, 0.237, 0.4794], ["Ga", 0.9772, 0.4627, 0.47], ["Ga", 0.2596, 0.7595, 0.4644], ["Ga", 0.5408, 0.0397, 0.4631], ["Ga", 0.76, 0.2534, 0.4813], ["Ga", 0.5328, 0.5266, 0.4716], ["Ga", 0.7383, 0.742, 0.4666], ["Sb", 0.1263, 0.3604, 0.4252], ["Sb", 0.3752, 0.1316, 0.4233], ["Sb", 0.1091, 0.873, 0.4266], ["Sb", 0.3816, 0.6223, 0.4224], ["Sb", 0.6333, 0.3734, 0.4285], ["Sb", 0.8695, 0.1186, 0.4291], ["Sb", 0.6231, 0.8756, 0.4209], ["Sb", 0.8765, 0.6172, 0.4253], ["Ga", 0.9957, 0.2413, 0.3784], ["Ga", 0.2454, 0.9989, 0.3787], ["Ga", 0.9976, 0.7454, 0.377], ["Ga", 0.2475, 0.4952, 0.3778], ["Ga", 0.504, 0.2562, 0.3778], ["Ga", 0.7514, 0.0024, 0.3768], ["Ga", 0.4984, 0.7501, 0.375], ["Ga", 0.7489, 0.4973, 0.3778], ["Sb", 0.125, 0.125, 0.3296], ["Sb", 0.375, 0.375, 0.3296], ["Sb", 0.125, 0.625, 0.3296], ["Sb", 0.375, 0.875, 0.3296], ["Sb", 0.625, 0.125, 0.3296], ["Sb", 0.875, 0.375, 0.3296], ["Sb", 0.625, 0.625, 0.3296], ["Sb", 0.875, 0.875, 0.3296], ["Ga", 0.0, 0.0, 0.2825], ["Ga", 0.25, 0.25, 0.2825], ["Ga", 0.0, 0.5, 0.2825], ["Ga", 0.25, 0.75, 0.2825], ["Ga", 0.5, 0.0, 0.2825], ["Ga", 0.75, 0.25, 0.2825], ["Ga", 0.5, 0.5, 0.2825], ["Ga", 0.75, 0.75, 0.2825], ["Sb", 0.125, 0.375, 0.2354], ["Sb", 0.375, 0.125, 0.2354], ["Sb", 0.125, 0.875, 0.2354], ["Sb", 0.375, 0.625, 0.2354], ["Sb", 0.625, 0.375, 0.2354], ["Sb", 0.875, 0.125, 0.2354], ["Sb", 0.625, 0.875, 0.2354], ["Sb", 0.875, 0.625, 0.2354], ["Ga", 0.0, 0.25, 0.1883], ["Ga", 0.25, 0.0, 0.1883], ["Ga", 0.0, 0.75, 0.1883], ["Ga", 0.25, 0.5, 0.1883], ["Ga", 0.5, 0.25, 0.1883], ["Ga", 0.75, 0.0, 0.1883], ["Ga", 0.5, 0.75, 0.1883], ["Ga", 0.75, 0.5, 0.1883], ["Sb", 0.125, 0.125, 0.1412], ["Sb", 0.375, 0.375, 0.1412], ["Sb", 0.125, 0.625, 0.1412], ["Sb", 0.375, 0.875, 0.1412], ["Sb", 0.625, 0.125, 0.1412], ["Sb", 0.875, 0.375, 0.1412], ["Sb", 0.625, 0.625, 0.1412], ["Sb", 0.875, 0.875, 0.1412], ["Ga", 0.9913, 0.0116, 0.0957], ["Ga", 0.251, 0.2471, 0.0927], ["Ga", 0.9986, 0.5034, 0.0974], ["Ga", 0.2451, 0.7555, 0.0949], ["Ga", 0.4957, 0.0045, 0.0898], ["Ga", 0.7412, 0.2559, 0.0911], ["Ga", 0.4961, 0.5062, 0.0915], ["Ga", 0.7451, 0.755, 0.0942], ["Sb", 0.1246, 0.3859, 0.0517], ["Sb", 0.3646, 0.1287, 0.0381], ["Sb", 0.1213, 0.8912, 0.0524], ["Sb", 0.3726, 0.6438, 0.046], ["Sb", 0.6186, 0.3843, 0.0405], ["Sb", 0.885, 0.1461, 0.0446], ["Sb", 0.6313, 0.8812, 0.0426], ["Sb", 0.8823, 0.6336, 0.0517], ["Ga", 0.9874, 0.3066, 0.9977], ["Ga", 0.2165, 0.0074, 0.9934], ["Ga", 0.9948, 0.7726, 0.0072], ["Ga", 0.262, 0.4961, 0.0051], ["Ga", 0.4593, 0.2878, 0.9921], ["Ga", 0.797, 0.987, 0.0031], ["Ga", 0.5115, 0.7469, 0.995], ["Ga", 0.7821, 0.4996, 0.0042], ["Al", 0.2805, 0.2654, 0.7788], ["O", 0.9605, 0.9837, 0.5288], ["O", 0.0724, 0.279, 0.9526], ["Lu", 0.9419, 0.2008, 0.7325], ["O", 0.8134, 0.0885, 0.8583], ["O", 0.5242, 0.8595, 0.8384], ["O", 0.2094, 0.3883, 0.767], ["O", 0.7592, 0.446, 0.6806], ["O", 0.8386, 0.5699, 0.7532], ["O", 0.2698, 0.8832, 0.9661], ["O", 0.39, 0.4443, 0.8971], ["O", 0.536, 0.2117, 0.573], ["Al", 0.4034, 0.6684, 0.7842], ["O", 0.5048, 0.0119, 0.6294], ["O", 0.3961, 0.5438, 0.8109], ["O", 0.6834, 0.0156, 0.5626], ["O", 0.6687, 0.7918, 0.5577], ["O", 0.3408, 0.3782, 0.9816], ["Lu", 0.6762, 0.2848, 0.6877], ["O", 0.542, 0.1775, 0.6953], ["Al", 0.7647, 0.1748, 0.7929], ["Al", 0.7517, 0.8851, 0.7312], ["O", 0.2198, 0.164, 0.8104], ["O", 0.9777, 0.3137, 0.6749], ["O", 0.2483, 0.681, 0.5137], ["O", 0.6624, 0.9145, 0.7717], ["Al", 0.747, 0.102, 0.9063], ["O", 0.6186, 0.1469, 0.7954], ["O", 0.7862, 0.2415, 0.9112], ["Lu", 0.9738, 0.0201, 0.8371], ["Al", 0.3825, 0.8707, 0.8368], ["Lu", 0.2738, 0.0782, 0.8643], ["O", 0.5502, 0.3645, 0.6455], ["O", 0.7061, 0.7577, 0.7109], ["Al", 0.6202, 0.1298, 0.5391], ["Al", 0.8808, 0.2331, 0.8684], ["O", 0.554, 0.3265, 0.8498], ["O", 0.6343, 0.6403, 0.4879], ["Lu", 0.306, 0.5753, 0.8674], ["Al", 0.8665, 0.8904, 0.9328], ["O", 0.0974, 0.131, 0.6994], ["Al", 0.614, 0.8088, 0.8006], ["Lu", 0.2343, 0.9513, 0.6175], ["O", 0.8944, 0.1073, 0.7846], ["Lu", 0.9169, 0.471, 0.7056], ["Lu", 0.5468, 0.9075, 0.5771], ["Al", 0.7825, 0.0394, 0.6586], ["O", 0.8749, 0.3949, 0.9792], ["O", 0.1167, 0.7946, 0.745], ["O", 0.0179, 0.5039, 0.8163], ["O", 0.338, 0.9047, 0.8861], ["O", 0.7193, 0.7424, 0.8283], ["O", 0.5521, 0.444, 0.7306], ["Lu", 0.8057, 0.42, 0.9177], ["Lu", 0.3483, 0.6819, 0.6247], ["O", 0.4628, 0.9288, 0.7162], ["O", 0.2787, 0.1189, 0.5187], ["Al", 0.5138, 0.3706, 0.8992], ["O", 0.9661, 0.877, 0.895], ["O", 0.8435, 0.3607, 0.5928], ["Lu", 0.6128, 0.8367, 0.896], ["O", 0.8049, 0.2858, 0.8241], ["O", 0.6358, 0.512, 0.5861], ["O", 0.0564, 0.4814, 0.5212], ["O", 0.7736, 0.8012, 0.9104], ["O", 0.9495, 0.7438, 0.6797], ["O", 0.4794, 0.4982, 0.5244], ["O", 0.2753, 0.5342, 0.5912], ["O", 0.9916, 0.7593, 0.8161], ["O", 0.546, 0.6164, 0.9746], ["O", 0.9635, 0.3639, 0.7587], ["Al", 0.3548, 0.9992, 0.5204], ["Lu", 0.5105, 0.4258, 0.7952], ["O", 0.4979, 0.0151, 0.5189], ["O", 0.1232, 0.039, 0.9482], ["O", 0.6158, 0.0466, 0.9063], ["Al", 0.0371, 0.476, 0.8684], ["O", 0.3238, 0.7456, 0.8205], ["O", 0.0043, 0.1547, 0.879], ["O", 0.1373, 0.9557, 0.8592], ["Lu", 0.5158, 0.3842, 0.5764], ["O", 0.5815, 0.6016, 0.6785], ["O", 0.7679, 0.2325, 0.7397], ["O", 0.2679, 0.3418, 0.5205], ["Al", 0.4762, 0.9067, 0.6643], ["O", 0.9386, 0.7824, 0.5954], ["O", 0.5423, 0.7006, 0.7762], ["Lu", 0.5812, 0.6455, 0.5503], ["O", 0.1869, 0.5253, 0.9562], ["Al", 0.6262, 0.5787, 0.9347], ["O", 0.348, 0.934, 0.5682], ["O", 0.8004, 0.9165, 0.6315], ["Lu", 0.4644, 0.1781, 0.6368], ["Al", 0.3075, 0.7906, 0.5464], ["O", 0.8064, 0.0183, 0.9448], ["O", 0.9117, 0.0721, 0.6802], ["O", 0.6259, 0.4439, 0.9159], ["O", 0.1775, 0.4608, 0.8741], ["O", 0.0908, 0.9925, 0.7818], ["O", 0.218, 0.7743, 0.5905], ["Al", 0.2952, 0.4351, 0.6296], ["O", 0.2923, 0.168, 0.7396], ["Lu", 0.1473, 0.8344, 0.8089], ["O", 0.7419, 0.1732, 0.6376], ["O", 0.0705, 0.5481, 0.7345], ["O", 0.919, 0.1546, 0.5846], ["Lu", 0.2651, 0.8131, 0.7087], ["Al", 0.1141, 0.6291, 0.9309], ["O", 0.2008, 0.7, 0.8958], ["O", 0.5548, 0.8051, 0.6394], ["Lu", 0.7842, 0.5082, 0.6208], ["Al", 0.5127, 0.2055, 0.8249], ["Lu", 0.0381, 0.9486, 0.7161], ["Lu", 0.1428, 0.8677, 0.9167], ["Lu", 0.9604, 0.7136, 0.7493], ["Al", 0.0199, 0.0943, 0.5521], ["O", 0.2143, 0.6687, 0.6688], ["O", 0.433, 0.733, 0.5668], ["O", 0.7051, 0.9979, 0.7012], ["Al", 0.5165, 0.4754, 0.6785], ["O", 0.2217, 0.206, 0.902], ["Al", 0.2383, 0.1073, 0.6966], ["Lu", 0.2364, 0.5398, 0.7116], ["Lu", 0.2252, 0.2258, 0.5693], ["O", 0.8793, 0.3583, 0.4921], ["O", 0.7612, 0.5667, 0.9535], ["O", 0.5986, 0.6534, 0.8883], ["O", 0.6602, 0.5182, 0.8044], ["O", 0.3123, 0.9624, 0.8048], ["Al", 0.68, 0.6112, 0.846], ["O", 0.3815, 0.5101, 0.6639], ["O", 0.4985, 0.2571, 0.9344], ["Al", 0.094, 0.1638, 0.9221], ["Lu", 0.8447, 0.4491, 0.8085], ["O", 0.2936, 0.1119, 0.6473], ["Al", 0.8588, 0.7852, 0.6404], ["O", 0.0641, 0.74, 0.959], ["O", 0.7598, 0.6823, 0.634], ["O", 0.0015, 0.5883, 0.8999], ["O", 0.0912, 0.3155, 0.6013], ["O", 0.4977, 0.8317, 0.9458], ["O", 0.4007, 0.0538, 0.9414], ["Lu", 0.0206, 0.1638, 0.6408], ["Lu", 0.2281, 0.513, 0.5297], ["O", 0.1854, 0.4244, 0.6634], ["Lu", 0.8968, 0.7165, 0.8689], ["O", 0.0745, 0.2084, 0.5269], ["Lu", 0.8144, 0.89, 0.56], ["Lu", 0.2422, 0.3658, 0.9253], ["Lu", 0.9744, 0.3424, 0.5478], ["O", 0.2304, 0.9806, 0.7232], ["Lu", 0.5689, 0.0491, 0.7383], ["Al", 0.4959, 0.1217, 0.913], ["O", 0.8311, 0.842, 0.4935], ["Al", 0.6467, 0.7202, 0.6631], ["O", 0.8904, 0.8693, 0.9859], ["O", 0.9733, 0.5191, 0.642], ["O", 0.3527, 0.3203, 0.606], ["O", 0.6303, 0.1467, 0.4839], ["Lu", 0.6639, 0.5949, 0.7402], ["Al", 0.0779, 0.4439, 0.7731], ["Al", 0.794, 0.2253, 0.5899], ["O", 0.4187, 0.2774, 0.7924], ["O", 0.3488, 0.8462, 0.6521], ["O", 0.3197, 0.8717, 0.4975], ["O", 0.3326, 0.6679, 0.7387], ["O", 0.444, 0.1298, 0.8617], ["Al", 0.0559, 0.4022, 0.6422], ["O", 0.1205, 0.0765, 0.5918], ["O", 0.938, 0.3732, 0.8752], ["Lu", 0.076, 0.7282, 0.6322], ["O", 0.805, 0.5548, 0.8623], ["Al", 0.2279, 0.0501, 0.7738], ["Al", 0.3842, 0.9154, 0.9374], ["O", 0.1215, 0.884, 0.6608], ["O", 0.8896, 0.8742, 0.7425], ["O", 0.7365, 0.2268, 0.54]]}, "structure_after_r2scan": {"lattice_angstrom": [[12.272, 0.0, 0.0], [0.0, 12.272, 0.0], [0.0, 0.0, 32.583]], "sites_fractional": [["Ga", 0.9395, 0.9342, 0.4745], ["Ga", 0.263, 0.2255, 0.478], ["Ga", 0.9891, 0.4546, 0.4698], ["Ga", 0.2601, 0.7505, 0.4639], ["Ga", 0.5451, 0.0314, 0.4631], ["Ga", 0.767, 0.2479, 0.4816], ["Ga", 0.5283, 0.5211, 0.4706], ["Ga", 0.7401, 0.7329, 0.4664], ["Sb", 0.1325, 0.3501, 0.4249], ["Sb", 0.3828, 0.1242, 0.422], ["Sb", 0.1098, 0.8658, 0.427], ["Sb", 0.3819, 0.6186, 0.4209], ["Sb", 0.6367, 0.3701, 0.4294], ["Sb", 0.8736, 0.1116, 0.43], ["Sb", 0.6274, 0.8699, 0.421], ["Sb", 0.8811, 0.6093, 0.4263], ["Ga", 0.995, 0.2385, 0.3784], ["Ga", 0.2437, 0.9962, 0.3789], ["Ga", 0.9955, 0.7422, 0.3769], ["Ga", 0.2452, 0.492, 0.3775], ["Ga", 0.5067, 0.2573, 0.3776], ["Ga", 0.7519, 0.0017, 0.3768], ["Ga", 0.4989, 0.75, 0.3747], ["Ga", 0.7491, 0.4959, 0.378], ["Sb", 0.125, 0.125, 0.3296], ["Sb", 0.375, 0.375, 0.3296], ["Sb", 0.125, 0.625, 0.3296], ["Sb", 0.375, 0.875, 0.3296], ["Sb", 0.625, 0.125, 0.3296], ["Sb", 0.875, 0.375, 0.3296], ["Sb", 0.625, 0.625, 0.3296], ["Sb", 0.875, 0.875, 0.3296], ["Ga", 0.0, 0.0, 0.2825], ["Ga", 0.25, 0.25, 0.2825], ["Ga", 0.0, 0.5, 0.2825], ["Ga", 0.25, 0.75, 0.2825], ["Ga", 0.5, 0.0, 0.2825], ["Ga", 0.75, 0.25, 0.2825], ["Ga", 0.5, 0.5, 0.2825], ["Ga", 0.75, 0.75, 0.2825], ["Sb", 0.125, 0.375, 0.2354], ["Sb", 0.375, 0.125, 0.2354], ["Sb", 0.125, 0.875, 0.2354], ["Sb", 0.375, 0.625, 0.2354], ["Sb", 0.625, 0.375, 0.2354], ["Sb", 0.875, 0.125, 0.2354], ["Sb", 0.625, 0.875, 0.2354], ["Sb", 0.875, 0.625, 0.2354], ["Ga", 0.0, 0.25, 0.1883], ["Ga", 0.25, 0.0, 0.1883], ["Ga", 0.0, 0.75, 0.1883], ["Ga", 0.25, 0.5, 0.1883], ["Ga", 0.5, 0.25, 0.1883], ["Ga", 0.75, 0.0, 0.1883], ["Ga", 0.5, 0.75, 0.1883], ["Ga", 0.75, 0.5, 0.1883], ["Sb", 0.125, 0.125, 0.1412], ["Sb", 0.375, 0.375, 0.1412], ["Sb", 0.125, 0.625, 0.1412], ["Sb", 0.375, 0.875, 0.1412], ["Sb", 0.625, 0.125, 0.1412], ["Sb", 0.875, 0.375, 0.1412], ["Sb", 0.625, 0.625, 0.1412], ["Sb", 0.875, 0.875, 0.1412], ["Ga", 0.9923, 0.011, 0.0955], ["Ga", 0.252, 0.2454, 0.0928], ["Ga", 0.9997, 0.5026, 0.0974], ["Ga", 0.2467, 0.7543, 0.0949], ["Ga", 0.497, 0.0033, 0.0896], ["Ga", 0.7409, 0.255, 0.0907], ["Ga", 0.4975, 0.5051, 0.0914], ["Ga", 0.7451, 0.7558, 0.0941], ["Sb", 0.1254, 0.3835, 0.0518], ["Sb", 0.3645, 0.1257, 0.0379], ["Sb", 0.1209, 0.8876, 0.0522], ["Sb", 0.3729, 0.6404, 0.0455], ["Sb", 0.6197, 0.3832, 0.0398], ["Sb", 0.8862, 0.145, 0.0439], ["Sb", 0.6331, 0.8808, 0.0414], ["Sb", 0.8814, 0.6312, 0.0517], ["Ga", 0.9905, 0.303, 0.9974], ["Ga", 0.2182, 0.0018, 0.9938], ["Ga", 0.9952, 0.7678, 0.007], ["Ga", 0.2634, 0.491, 0.0052], ["Ga", 0.4613, 0.2836, 0.9925], ["Ga", 0.8007, 0.9851, 0.0019], ["Ga", 0.515, 0.7409, 0.996], ["Ga", 0.7843, 0.4958, 0.0038], ["Al", 0.2851, 0.2572, 0.7785], ["O", 0.9646, 0.9713, 0.5288], ["O", 0.0768, 0.2734, 0.9529], ["Lu", 0.9411, 0.1944, 0.732], ["O", 0.8119, 0.0846, 0.8544], ["O", 0.5331, 0.8532, 0.8381], ["O", 0.2138, 0.3803, 0.7663], ["O", 0.7665, 0.4341, 0.6793], ["O", 0.8425, 0.5621, 0.7522], ["O", 0.2722, 0.8789, 0.9661], ["O", 0.3945, 0.4377, 0.8976], ["O", 0.5413, 0.1999, 0.5721], ["Al", 0.4095, 0.6621, 0.7843], ["O", 0.5126, 0.9998, 0.6288], ["O", 0.402, 0.5372, 0.811], ["O", 0.6895, 0.0046, 0.5622], ["O", 0.6731, 0.7809, 0.5568], ["O", 0.3419, 0.3728, 0.9819], ["Lu", 0.6835, 0.2728, 0.6874], ["O", 0.5469, 0.1686, 0.6947], ["Al", 0.7722, 0.1572, 0.7973], ["Al", 0.7567, 0.8753, 0.7294], ["O", 0.2231, 0.1571, 0.8101], ["O", 0.9847, 0.3067, 0.6742], ["O", 0.2521, 0.6712, 0.5132], ["O", 0.6739, 0.9066, 0.7715], ["Al", 0.7505, 0.0974, 0.9042], ["O", 0.623, 0.1368, 0.7973], ["O", 0.7908, 0.2362, 0.9095], ["Lu", 0.9806, 0.0106, 0.8367], ["Al", 0.3911, 0.8663, 0.8368], ["Lu", 0.2774, 0.0725, 0.8638], ["O", 0.5567, 0.3536, 0.6444], ["O", 0.709, 0.7482, 0.7096], ["Al", 0.6273, 0.1194, 0.5386], ["Al", 0.8888, 0.2311, 0.8678], ["O", 0.5581, 0.3193, 0.8503], ["O", 0.6329, 0.6315, 0.487], ["Lu", 0.3124, 0.5692, 0.8678], ["Al", 0.8696, 0.8866, 0.9321], ["O", 0.1042, 0.1186, 0.6985], ["Al", 0.6232, 0.8013, 0.8003], ["Lu", 0.2357, 0.9375, 0.6176], ["O", 0.905, 0.0974, 0.7843], ["Lu", 0.9248, 0.4688, 0.703], ["Lu", 0.5507, 0.8977, 0.576], ["Al", 0.7889, 0.0282, 0.6575], ["O", 0.8786, 0.3917, 0.979], ["O", 0.1212, 0.7851, 0.7457], ["O", 0.0218, 0.4966, 0.8151], ["O", 0.3488, 0.902, 0.8862], ["O", 0.7297, 0.7314, 0.8262], ["O", 0.558, 0.4338, 0.7306], ["Lu", 0.8107, 0.4164, 0.9173], ["Lu", 0.356, 0.6729, 0.6246], ["O", 0.4736, 0.9219, 0.716], ["O", 0.2827, 0.1059, 0.5173], ["Al", 0.5186, 0.3645, 0.8996], ["O", 0.9693, 0.8713, 0.8946], ["O", 0.8529, 0.3488, 0.5921], ["Lu", 0.6138, 0.8362, 0.8972], ["O", 0.8157, 0.2789, 0.8228], ["O", 0.6388, 0.4975, 0.5833], ["O", 0.0741, 0.469, 0.5198], ["O", 0.7752, 0.7996, 0.9094], ["O", 0.9507, 0.7165, 0.6794], ["O", 0.4682, 0.4923, 0.5232], ["O", 0.2887, 0.5213, 0.5911], ["O", 0.9948, 0.7577, 0.8162], ["O", 0.55, 0.612, 0.9744], ["O", 0.9653, 0.3591, 0.7569], ["Al", 0.3586, 0.9868, 0.5197], ["Lu", 0.5154, 0.4174, 0.7951], ["O", 0.502, 0.0032, 0.5186], ["O", 0.1241, 0.0324, 0.9486], ["O", 0.6199, 0.0395, 0.9064], ["Al", 0.0419, 0.4721, 0.8674], ["O", 0.3312, 0.7412, 0.8204], ["O", 0.0058, 0.1459, 0.8795], ["O", 0.1434, 0.9483, 0.8595], ["Lu", 0.5167, 0.3711, 0.5751], ["O", 0.5871, 0.5894, 0.6779], ["O", 0.7686, 0.2156, 0.7405], ["O", 0.281, 0.3263, 0.5201], ["Al", 0.4821, 0.8966, 0.6643], ["O", 0.9433, 0.7676, 0.5954], ["O", 0.5488, 0.6938, 0.7764], ["Lu", 0.5845, 0.6358, 0.5496], ["O", 0.1876, 0.5187, 0.9561], ["Al", 0.6301, 0.5745, 0.9343], ["O", 0.3502, 0.9229, 0.5679], ["O", 0.8071, 0.9021, 0.632], ["Lu", 0.471, 0.1655, 0.6363], ["Al", 0.3108, 0.7795, 0.5459], ["O", 0.813, 0.0163, 0.9431], ["O", 0.9161, 0.0645, 0.6799], ["O", 0.6301, 0.4392, 0.9159], ["O", 0.1823, 0.4564, 0.8738], ["O", 0.0985, 0.9828, 0.782], ["O", 0.2233, 0.761, 0.5908], ["Al", 0.303, 0.4223, 0.6297], ["O", 0.2963, 0.1594, 0.7394], ["Lu", 0.1535, 0.8257, 0.8091], ["O", 0.7466, 0.1626, 0.6371], ["O", 0.0771, 0.5407, 0.7338], ["O", 0.9224, 0.137, 0.586], ["Lu", 0.2662, 0.801, 0.7083], ["Al", 0.117, 0.6235, 0.9305], ["O", 0.2057, 0.6949, 0.8961], ["O", 0.5549, 0.7907, 0.6386], ["Lu", 0.7859, 0.4943, 0.6189], ["Al", 0.5169, 0.1975, 0.8258], ["Lu", 0.0439, 0.9429, 0.7161], ["Lu", 0.1453, 0.8612, 0.9173], ["Lu", 0.9656, 0.7043, 0.7488], ["Al", 0.0235, 0.0821, 0.5525], ["O", 0.2211, 0.656, 0.6685], ["O", 0.4372, 0.7232, 0.566], ["O", 0.7102, 0.9876, 0.6997], ["Al", 0.5233, 0.4626, 0.6783], ["O", 0.2242, 0.1984, 0.9025], ["Al", 0.246, 0.0961, 0.6963], ["Lu", 0.2439, 0.5282, 0.7116], ["Lu", 0.2309, 0.2116, 0.5683], ["O", 0.8865, 0.3536, 0.4921], ["O", 0.7654, 0.5633, 0.9531], ["O", 0.6041, 0.6489, 0.8877], ["O", 0.6654, 0.5095, 0.8042], ["O", 0.3218, 0.9589, 0.805], ["Al", 0.6851, 0.6035, 0.8457], ["O", 0.3878, 0.4966, 0.6647], ["O", 0.5031, 0.252, 0.9352], ["Al", 0.0964, 0.1575, 0.9224], ["Lu", 0.8482, 0.4426, 0.8065], ["O", 0.3012, 0.097, 0.647], ["Al", 0.8633, 0.7687, 0.6403], ["O", 0.0662, 0.7342, 0.959], ["O", 0.7618, 0.6687, 0.6325], ["O", 0.0059, 0.5852, 0.8983], ["O", 0.0999, 0.3041, 0.6008], ["O", 0.5012, 0.8257, 0.9468], ["O", 0.4093, 0.0477, 0.9445], ["Lu", 0.0273, 0.1552, 0.6406], ["Lu", 0.253, 0.5008, 0.5283], ["O", 0.1925, 0.413, 0.6633], ["Lu", 0.8973, 0.712, 0.8676], ["O", 0.0772, 0.1965, 0.5275], ["Lu", 0.8201, 0.8777, 0.5601], ["Lu", 0.2445, 0.3598, 0.9255], ["Lu", 0.9856, 0.3349, 0.5468], ["O", 0.238, 0.9701, 0.7234], ["Lu", 0.5779, 0.0423, 0.7381], ["Al", 0.4998, 0.1159, 0.9142], ["O", 0.8337, 0.8328, 0.493], ["Al", 0.6498, 0.7085, 0.6619], ["O", 0.8922, 0.8659, 0.9853], ["O", 0.9842, 0.5105, 0.6389], ["O", 0.3582, 0.3063, 0.6061], ["O", 0.6341, 0.1384, 0.4838], ["Lu", 0.6684, 0.5868, 0.7398], ["Al", 0.0817, 0.4357, 0.7719], ["Al", 0.8015, 0.2138, 0.5895], ["O", 0.423, 0.2684, 0.7927], ["O", 0.3532, 0.8378, 0.6527], ["O", 0.3225, 0.8604, 0.4971], ["O", 0.3372, 0.6588, 0.7391], ["O", 0.4471, 0.1246, 0.8632], ["Al", 0.0642, 0.392, 0.6411], ["O", 0.126, 0.0646, 0.5917], ["O", 0.9461, 0.3678, 0.8761], ["Lu", 0.0793, 0.7085, 0.632], ["O", 0.8101, 0.5465, 0.8621], ["Al", 0.2347, 0.0423, 0.7735], ["Al", 0.3885, 0.9107, 0.9384], ["O", 0.1235, 0.8675, 0.6616], ["O", 0.8955, 0.8637, 0.7391], ["O", 0.7431, 0.2171, 0.5397]]}, "definitions": "The barrier for holes is the channel's valence edge less the insulator's, and that for electrons is the insulator's conduction edge less the channel's. By our own rule, the glass's valence edge passes over one filled level for every 20 anions, which in oxides usually puts it 0.2 to 0.7 eV under the highest, and with nitrogen can put it further. Its conduction edge passes over up to as many empty levels that are spread over fewer than ten atoms.", "run_times": ["r²SCAN and HSE06 on the channel's crystal in our DFT code (8 atoms): 64 s on 16 vCPUs (AMD EPYC).", "melt, quench and vibrations of the glass with PET-MAD, 6 runs (110 atoms): 2,992 to 3,443 s each on 4 vCPUs (AMD EPYC).", "r²SCAN relaxation of the glass in our DFT code, 6 runs (110 atoms): 153 to 963 s each on 16 vCPUs (AMD EPYC, Intel Xeon).", "levels of the glass in our DFT code, once with HSE06 and twice with dielectric-dependent PBE0, 6 runs (110 atoms): 305 to 1,086 s each on 16 vCPUs (AMD EPYC, Intel Xeon).", "melt and quench of the insulator on the channel with PET-MAD, 10 runs (265 atoms): 640 to 1,580 s each on 16 vCPUs (AMD EPYC, Intel Xeon).", "r²SCAN relaxation of the stack in our DFT code, 10 runs (265 atoms): 433 to 1,292 s each on 16 vCPUs (AMD EPYC, Intel Xeon)."]}